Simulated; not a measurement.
{"formula": "LaNbO4", "space_group": "C2/c", "property": "Seebeck coefficient against doping and temperature", "of": {"carriers": "holes"}, "method": {"name": "Boltzmann equation at a constant relaxation time, on HSE06's bands with spin–orbit coupling, as our own script fitted them to its levels and r²SCAN's", "program": "The DFT code and BoltzTraP2 26.3.1", "known_error": "In our only tests with gaps over 1 eV in r²SCAN, on three oxides and TiCoSb, whose gaps reach 2.2 eV, it fell short of all 14 measured coefficients, typically by a third."}, "notes": ["BoltzTraP2 interpolated the bands from 239 k-points that symmetry leaves distinct, and misses further points near the edges by about 2 meV.", "Each mass is that of one parabolic band with as many holes and the same conductivity or Seebeck coefficient.", "The values without an axis are for grains of all orientations side by side. In so low a symmetry the axes are the conductivity's principal ones, which are found anew at each doping and temperature.", "While one sign of carrier conducts, the coefficient depends on how the relaxation time changes with energy, and not on its length. The second set of values has scattering in proportion to the density of states, which in doped crystals missed measurements by more, nearly always falling short, and sometimes had the wrong sign.", "Doping only moves the Fermi level in the static crystal's bands, which is crude at 10²¹ per cm³. Phonon drag and polarons are left out, and whether the crystal can be so doped or so heated isn't calculated.", "The remaining notes are on the crystal's structure and ground state.", "In a wide-gap oxide of Ti, V, Nb, Ta, Mo or W, the gap in r²SCAN is typically 0 to 15% below the measured edge of absorption, by our tests."], "caution": "Some of these results are doubtful; see the notes after them.", "structure": {"cell": {"a": 7.4, "b": 11.562, "c": 5.24, "beta": 131.51}, "sites": [["La", "4e", 0, 0.1287, 0.25], ["Nb", "4e", 0, 0.6069, 0.25], ["O", "8f", 0.1496, 0.2949, 0.6601], ["O", "8f", 0.2385, 0.4665, 0.1791]], "relaxed_in": "r²SCAN", "starting_structure": "a measured one from the Crystallography Open Database"}, "values": {"net_doping_per_cm3": [1e+18, 1e+19, 1e+20, 1e+21], "seebeck_coefficient_microvolt_per_K": {"300 K": [680, 482, 287, 112], "600 K": [769, 570, 373, 184], "900 K": [821, 623, 425, 232]}, "seebeck_coefficient_with_scattering_by_density_of_states_microvolt_per_K": {"300 K": [620, 422, 228, 57], "600 K": [707, 509, 311, 122], "900 K": [763, 564, 366, 174]}, "seebeck_coefficient_by_axis_microvolt_per_K": {"best conducting": {"300 K": [680, 482, 286, 107], "600 K": [761, 563, 365, 174], "900 K": [812, 614, 416, 222]}, "second": {"300 K": [681, 482, 287, 115], "600 K": [776, 578, 381, 193], "900 K": [829, 631, 433, 239]}, "third": {"300 K": [682, 484, 289, 118], "600 K": [776, 578, 381, 193], "900 K": [830, 632, 434, 241]}}, "conductivity_over_relaxation_time_1e18_per_ohm_m_s": {"300 K": [0.014, 0.14, 1.3, 11], "600 K": [0.0094, 0.094, 0.93, 8.2], "900 K": [0.0068, 0.068, 0.68, 6.2]}, "conductivity_over_relaxation_time_by_axis_1e18_per_ohm_m_s": {"best conducting": {"300 K": [0.021, 0.2, 2.0, 17], "600 K": [0.014, 0.14, 1.3, 12], "900 K": [0.0095, 0.095, 0.94, 8.5]}, "second": {"300 K": [0.012, 0.12, 1.2, 10], "600 K": [0.0087, 0.087, 0.86, 7.7], "900 K": [0.0065, 0.065, 0.65, 6.0]}, "third": {"300 K": [0.0082, 0.082, 0.81, 6.9], "600 K": [0.0059, 0.059, 0.58, 5.2], "900 K": [0.0044, 0.044, 0.44, 4.1]}}, "fermi_level_below_the_valence_band_top_eV": {"300 K": [-0.14, -0.08, -0.02, 0.06], "600 K": [-0.35, -0.23, -0.11, 0.02], "900 K": [-0.58, -0.41, -0.23, -0.04]}, "conductivity_mass_in_electron_masses": {"300 K": [2.1, 2.1, 2.1, 2.5], "600 K": [3.0, 3.0, 3.0, 3.4], "900 K": [4.1, 4.1, 4.2, 4.5]}, "seebeck_mass_in_electron_masses": {"300 K": [4.3, 4.3, 4.3, 4.1], "600 K": [4.2, 4.2, 4.2, 4.2], "900 K": [4.2, 4.2, 4.2, 4.2]}, "highest_power_factor_over_relaxation_time_1e10_W_per_m_K2_s": {"300 K": 16, "600 K": 28, "900 K": 33}, "doping_at_that_power_factor_per_cm3": {"300 K": 5e+20, "600 K": 1e+21, "900 K": 1e+21}, "seebeck_coefficient_at_that_power_factor_microvolt_per_K": {"300 K": 159, "600 K": 184, "900 K": 232}, "gap_of_these_bands_eV": 5.37}, "ground_state": {"method": "r²SCAN", "program": "dft", "energy_above_hull_meV_per_atom": 0, "magnetic_order": "none"}, "notes_on_the_results": {"notes": ["The bands are r²SCAN's, corrected by a fit to HSE06's own levels at 49 k-points. Near the edges the fit misses a point that is left out of it by about 5 meV, on average.", "The bands have a gap of 5.37 eV, against a gap of 4.32 eV in r²SCAN with spin–orbit coupling. HSE06 places f bands only roughly, so these results would be unreliable if the narrow f bands of La lay near a band edge, which this calculation doesn't tell.", "Within 0.3 eV of their top, the valence bands have maxima at a point near k = (0.24, 1, −0.32) (2 valleys), at Γ (one valley), at a point near k = (0.07, 0.67, −0.11) (2 valleys, 0.17 eV lower), at a point near k = (0.27, 0.99, 0.11) (2 valleys, 0.19 eV lower) and further off at other points. Here k is in the reciprocal axes of the conventional cell. Valleys with a barrier of under 15 meV between them count as one.", "The highest power factor is sought among the dopings of 10¹⁷ to 10²¹ per cm³ that give the coefficient the carriers' own sign, and leave the Fermi level within 0.5 eV of the gap. At 600 and 900 K it is still rising at one of those limits."]}, "run_times": {"this_property": ["r²SCAN+SOC single point with band energies, 6 runs (12 atoms, 60 k-points): from 12 s (bands at 11 k-points) to 87 s (bands at 113 k-points) on 16 vCPUs (AMD EPYC), summing to 4.0 min.", "Gaussian-process model of a hybrid's correction to the bands, 3 runs: 2 s each on 4 vCPUs (Intel Xeon), summing to 6 s.", "HSE06+SOC single point with band energies, 2 runs (12 atoms, 24 k-points, light settings): 9.2 min (bands at 21 k-points) and 10 min (bands at 17 k-points) on 16 vCPUs.", "BoltzTraP2, band interpolation and Boltzmann transport (12 atoms, 13 bands, 239 irreducible k-points): 8 s on 4 vCPUs (Intel Xeon).", "BoltzTraP2, band interpolation and search for valleys (12 atoms, 13 bands, 239 irreducible k-points): 3 s on 4 vCPUs (Intel Xeon).", "Together these used 6.2 vCPU-hours."]}}